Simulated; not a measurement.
{"formula": "NaAgFeF6", "space_group": "P4_2nm", "property": "band gap", "method": {"name": "HSE06, without phonons or spin–orbit coupling", "program": "dft", "known_error": "In our tests on 44 magnetic insulators of 3d metals, HSE06 missed the measured gap, mostly an edge of absorption, by 0.7 eV on average, and was usually too wide."}, "notes": ["The least direct gap is taken within one spin.", "HSE06's band edges were sought on its k-mesh, at points where the ground state's bands lie at or near their edges, and where its own levels pointed to a narrower gap. So a place that symmetry doesn't fix is usually taken from those bands, and is only rough.", "HSE06 can hold up moments and open a false gap in a compound that is really a metal, as many with one d electron or a mixed valence are.", "Coordinates of k are in the reciprocal axes of the conventional cell.", "The remaining notes are on the crystal's structure and ground state.", "r²SCAN+U can choose the wrong magnetic order, or give one to a crystal that really has none."], "structure": {"cell": {"a": 4.875, "c": 10.086}, "sites": [["Na", "2a", 0, 0, 0], ["Ag", "2a", 0, 0, 0.329], ["Fe", "2a", 0, 0, 0.6636], ["F", "4c", 0.1855, 0.1855, 0.5221], ["F", "4c", 0.1955, 0.1955, 0.8114], ["F", "4c", 0.2244, 0.2244, 0.1671]], "relaxed_in": "r²SCAN+U (U = 2.5 eV on Fe)", "starting_structure": "a calculated one from the Alexandria database"}, "values": {"band_gap_eV": 1.99, "gap_type": "indirect", "valence_top_at": "X", "conduction_bottom_at": "A", "least_direct_gap_eV": 2.18, "least_direct_gap_at": "near k = (0.33, 0.33, 0)", "sizes_of_the_largest_moments_within_atomic_spheres_μB": {"Fe": 4.07, "Ag": 0.63}}, "ground_state": {"method": "r²SCAN+U", "program": "dft", "energy_above_hull_meV_per_atom": 29, "band_gap_eV": 0.34, "magnetic_order": "ferrimagnetic"}, "notes_on_the_results": {"notes": ["Both edges belong to the majority spin."]}, "run_times": {"this_property": ["HSE06 single point with band energies (18 atoms, 36 k-points, bands at 6 k-points, spin-polarised): 94 s on 16 vCPUs (Intel Xeon)."]}}